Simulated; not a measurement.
{"formula": "K2Al2Si3O10", "space_group": "Fdd2", "property": "refractive index and optical absorption", "method": {"name": "r²SCAN by independent particles, moved to HSE06's gap, without excitons, local fields, phonons or spin–orbit coupling", "program": "dft", "known_error": "In our tests on 54 crystals with direct gaps over 1.2 eV, it missed the refractive index measured below the gap by 3% on average, while Abbe numbers were about a quarter too high, and absorption near the edge was often only half the measured."}, "notes": ["The onsets share the error of HSE06's gap. In our tests on 19 crystals other than halides to which it gave over 6 eV, HSE06 missed the measured gap, mostly an edge of absorption, by 0.65 eV on average, and was usually too narrow.", "The remaining notes are on the crystal's structure and ground state.", "The gap in r²SCAN is typically 20 to 30% too narrow, by our tests."], "structure": {"cell": {"a": 16.891, "b": 18.171, "c": 6.496}, "sites": [["K", "16b", 0.0504, 0.1836, 0], ["Al", "16b", 0.035, 0.0977, 0.4847], ["Si", "8a", 0, 0, 0.8671], ["Si", "16b", 0.1063, 0.4716, 0.7427], ["O", "16b", 0.0422, 0.0637, 0.7353], ["O", "16b", 0.0524, 0.1936, 0.476], ["O", "16b", 0.0613, 0.4193, 0.9046], ["O", "16b", 0.0671, 0.4613, 0.5121], ["O", "16b", 0.1015, 0.057, 0.3095]], "relaxed_in": "r²SCAN", "starting_structure": "a calculated one from the Materials Project"}, "values": {"refractive_index_at_long_wavelengths": 1.51, "electronic_permittivity": 2.28, "refractive_index_at_589_nm": 1.52, "birefringence_at_long_wavelengths": 0.004, "birefringence_at_589_nm": 0.004, "abbe_number": 78, "onset_of_direct_absorption_at_1_per_μm_eV": 7.34, "onset_above_band_gap_eV": 0.8, "onset_of_direct_absorption_at_10_per_μm_eV": 8.26, "direct_absorption_at_589_nm_per_μm": 0, "efficiency_of_an_ideal_solar_cell_0.5_μm_thick_by_direct_absorption_percent": 0.0}, "ground_state": {"method": "r²SCAN", "program": "dft", "energy_above_hull_meV_per_atom": 23, "magnetic_order": "none"}, "notes_on_the_results": {"notes": ["Every transition is moved up by 1.07 eV, which makes the least direct gap 6.54 eV, as in HSE06. That is also its band gap.", "The transition across r²SCAN's least direct gap, at Γ, is forbidden or nearly so: its Kane energy 2|p|²/m is under 0.01 eV. The first transition at that point whose mean Kane energy is 1 eV or more lies 1.27 eV higher.", "Direct absorption that is under 1 per μm, but can still matter in a thick piece, begins at the least direct gap of 6.54 eV.", "Some polarisation reaches 1 per μm at 7.01 eV, and at 7.86 eV all of them do, a spread of 0.85 eV. By axis, it is first reached at 7.01 eV along a, 7.21 eV along b and 7.86 eV along c.", "Up to 14 eV, the mean ε₂, smoothed, has a peak of 2.4 at 11.2 eV."]}, "run_times": {"this_property": ["HSE06 single point with band energies (34 atoms, 12 k-points, bands at 4 k-points): 64 s on 16 vCPUs (AMD EPYC).", "r²SCAN single point with independent-particle optics (34 atoms, 45 k-points, 105 empty bands): 11 min on 4 vCPUs (AMD EPYC).", "r²SCAN single point with independent-particle optics (34 atoms, 45 k-points, 1 k-point for the optics, 66 empty bands): 24 s on 16 vCPUs (AMD EPYC).", "Together these used 66 vCPU-minutes."]}}